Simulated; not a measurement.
{"formula": "Nd3AgSiSe7", "space_group": "P6_3", "property": "effective masses", "method": {"name": "r²SCAN+rVV10 without spin–orbit coupling or phonons, as the bare bands' conductivity masses, averaged over each edge's carriers at 300 K", "program": "Our DFT code and BoltzTraP2 26.3.1", "known_error": "We have no test with 4f electrons in the core, and in our tests against HSE06 with spin–orbit coupling, r²SCAN's mean masses were 8% off for the electrons of 12 semiconductors and 13% off for the holes of nine, which were mostly too light."}, "notes": ["A carrier's mass is the harmonic mean over directions.", "The distance to the next band is the least at one k-point, among the states within 0.1 eV of the edge.", "Real 4f levels, which are left out, can lie within the gap, and then take the place of a band edge.", "Coordinates of k are in the reciprocal axes of the conventional cell.", "The remaining notes are on the crystal's structure and ground state.", "Nd is calculated as trivalent, with its 4f electrons held in the core, so their moment and levels are left out. Its PAW file is pslibrary's, regenerated with an added f projector that was set by agreement with VASP.", "r²SCAN+rVV10 puts Cu's and Ag's filled d levels too high, so such a compound's gap is typically 0.6 to 1.1 eV too narrow, and can close."], "values": {"electron_mass_mₑ": 0.85, "electron_masses_by_direction_mₑ": {"in the ab plane": 1.1, "along c": 0.6}, "electron_density_of_states_mass_mₑ": 1.3, "effective_density_of_conduction_states_at_300_K_per_cm3": 3.7e+19, "conduction_bottom_at": "K", "distance_to_the_next_conduction_band_eV": 0.49, "hole_mass_mₑ": 1.0, "hole_masses_by_direction_mₑ": {"in the ab plane": 0.74, "along c": 3.4}, "hole_density_of_states_mass_mₑ": 1.8, "effective_density_of_valence_states_at_300_K_per_cm3": 6e+19, "valence_top_at": "near k = (0, 0, 0.24)", "distance_to_the_next_valence_band_eV": 0.0}, "structure": {"cell": {"a": 10.673, "c": 6.009}, "sites": [["Ag", "2a", 0, 0, 0], ["Nd", "6c", 0.127, 0.358, 0.0452], ["Si", "2b", "1/3", "2/3", 0.6351], ["Se", "2b", "1/3", "2/3", 0.2614], ["Se", "6c", 0.0956, 0.2703, 0.5295], ["Se", "6c", 0.1081, 0.5855, 0.7837]], "relaxed_in": "r²SCAN+rVV10", "starting_structure": "a calculated one from the Materials Project"}, "ground_state": {"method": "r²SCAN+rVV10", "program": "our DFT code", "energy_above_hull_meV_per_atom": 0, "magnetic_order_without_4f_moments": "none"}, "run_times": {"this_property": ["Our DFT code, r²SCAN+rVV10 single point with band energies, 6 runs (24 atoms, 36 k-points): from 18 s (bands at 16 k-points) to 3.5 min (bands at 320 k-points) on 16 vCPUs (AMD EPYC), summing to 10 min.", "Our DFT code, r²SCAN+rVV10 single point with band energies (24 atoms, 36 k-points, bands at 1 k-point): 39 s on 4 vCPUs (AMD EPYC).", "BoltzTraP2, band interpolation and Boltzmann transport (24 atoms, 5 bands, 328 irreducible k-points): 9 s on 4 vCPUs (Intel Xeon).", "Together these used 2.8 vCPU-hours."]}}